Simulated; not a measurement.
{"formula": "Ti3V2O9", "space_group": "C2/c", "property": "lattice thermal conductivity", "of": {"temperature_K": 600}, "method": {"name": "the phonons' Boltzmann equation with three-phonon, four-phonon and isotope scattering but none by spins, and wave-like tunnelling between branches, on forces from r²SCAN+U", "program": "The DFT code, phono3py 4.13 and FourPhonon 1.3, with our own scripts for the force constants", "known_error": "In our test of r²SCAN near 300 K on 7 crystals with such strongly damped phonons, it was typically a factor of 1.4 from the measured value, and mostly too low. None of those was a metal or a magnet, or held hydrogen."}, "notes": ["The crystal is taken as perfectly ordered, and any mixing of its elements on one kind of site, as in a solid solution, would usually lower the conductivity, and greatly if their masses differ widely.", "The conductivity is a mean over directions, for the perfect lattice as it is at 0 K, whether or not that survives to this temperature.", "The force constants were fitted to the forces in 70 randomly displaced supercells, with Born charges found by perturbation theory with PBEsol+U, on the crystal as relaxed in that, with a U of 2.4 eV on V.", "The forces are those of the antiferromagnetic state that was calculated, at 0 K. Heat that the spins carry is left out, and so is their scattering of phonons. That scattering would lower the lattice's part, above all where the spins are disordered. In our test at 300 K, MnF₂, MnO and MnTe, and NiO and Fe₂O₃ with a U, came out at 0.7 to 1.4 times their measured conductivities, but Cr₂O₃ at 3.4 times.", "The strongest bonds set the cubic forces' share, which says little of a loosely held atom.", "The carriers' medians are weighted by the heat that each mode carries, and that of the free path needn't be the product of the other two. These medians follow whichever modes still carry the heat, so more scattering can raise them.", "Branches are counted from the lowest at each wavevector.", "The phonons' mesh has 210 wavevectors, and a listed mode's share of the heat is that of all its equivalent wavevectors together. The modes nearest Γ also stand for the longer waves that the mesh misses, so their shares, and those of the lowest frequencies, depend on the mesh.", "Tunnelling between branches is in the conductivity, and is left out of the shares of the heat and of the medians.", "An element's sites are numbered in the order in which the structure lists them.", "The heat capacity and the diffusivity too are the vibrations' alone.", "Wavevectors q are in the reciprocal axes of the conventional cell.", "The remaining notes are on the crystal's structure and ground state.", "In our tests on oxides, the gap in r²SCAN with a U missed measured ones by 0.5 eV on average, and was about as often too wide as too narrow.", "r²SCAN+U can choose the wrong magnetic order, or give one to a crystal that really has none."], "caution": "Some of these results are doubtful; see the notes after them.", "values": {"conductivity_W_per_m_K": 3.7, "conductivity_by_axis_W_per_m_K": {"a": 3.7, "b": 3.5, "c": 3.7}, "isotopically_pure_conductivity_W_per_m_K": 3.7, "conductivity_in_100_nm_grains_W_per_m_K": 3.2, "conductivity_by_axis_within_one_100_nm_grain_W_per_m_K": {"a": 3.1, "b": 3.2, "c": 3.3}, "frequency_below_which_heat_is_carried_in_100_nm_grains_cm-1": {"50%": 96, "90%": 292}, "percent_of_heat_by_the_lowest_three_branches_in_100_nm_grains": 61, "lattice_thermal_diffusivity_mm2_per_s": 0.99, "isochoric_heat_capacity_MJ_per_m3_K": 3.68, "heat_carriers": {"median_free_path_nm": 16, "median_speed_km_per_s": 4.2, "median_lifetime_ps": 2.6, "percent_of_heat_capacity_that_carries_half_the_heat": 0.41}, "frequency_below_which_heat_is_carried_cm-1": {"50%": 86, "90%": 260}, "percent_of_heat_by_frequency_cm-1": {"0 to 50": 22, "50 to 100": 38, "100 to 150": 20, "150 to 200": 6, "200 to 250": 5, "250 to 300": 3, "300 to 350": 2, "350 to 400": 2, "over 400": 3}, "percent_of_heat_by_branch": {"1": 29, "2": 23, "3": 15, "4": 7, "5": 2, "6": 2, "7 to 84": 22}, "modes_that_carry_the_most_heat": [{"branch": 1, "at": "q = (1/3, 0, 0)", "equivalent_wavevectors": 2, "frequency_cm-1": 27, "speed_km_per_s": 3.8, "lifetime_ps": 44, "percent_of_heat": 4.7}, {"branch": 3, "at": "q = (1/3, 0, 0)", "equivalent_wavevectors": 2, "frequency_cm-1": 63, "speed_km_per_s": 9.0, "lifetime_ps": 6.1, "percent_of_heat": 3.7}, {"branch": 1, "at": "q = (0, 0, 1/5)", "equivalent_wavevectors": 2, "frequency_cm-1": 40, "speed_km_per_s": 4.2, "lifetime_ps": 18, "percent_of_heat": 3.6}, {"branch": 2, "at": "q = (1/3, 0, 0)", "equivalent_wavevectors": 2, "frequency_cm-1": 33, "speed_km_per_s": 4.8, "lifetime_ps": 21, "percent_of_heat": 3.5}, {"branch": 4, "at": "q = (1/3, 1/7, 0)", "equivalent_wavevectors": 4, "frequency_cm-1": 104, "speed_km_per_s": 8.3, "lifetime_ps": 2.6, "percent_of_heat": 3.4}, {"branch": 1, "at": "q = (0, 1/7, 1/5)", "equivalent_wavevectors": 4, "frequency_cm-1": 56, "speed_km_per_s": 4.0, "lifetime_ps": 9.0, "percent_of_heat": 2.7}, {"branch": 2, "at": "q = (0, 1/7, 0)", "equivalent_wavevectors": 2, "frequency_cm-1": 46, "speed_km_per_s": 4.7, "lifetime_ps": 9.1, "percent_of_heat": 2.4}, {"branch": 1, "at": "q = (0, 1/7, 0)", "equivalent_wavevectors": 2, "frequency_cm-1": 43, "speed_km_per_s": 4.3, "lifetime_ps": 10.0, "percent_of_heat": 2.2}], "heat_capacity_weighted_anharmonic_linewidth_percent_of_frequency": 5.6, "cubic_forces_at_classical_thermal_displacements_percent_of_harmonic": 21, "four_phonon_percent_of_heat_carrying_phonons_scattering": 12, "tunnelling_percent_of_conductivity": 36}, "structure": {"cell": {"a": 16.96, "b": 5.032, "c": 7.075, "beta": 105.66}, "sites": [["Ti", "4a", 0, 0, 0], ["Ti", "8f", 0.2156, 0.0027, 0.076], ["V", "8f", 0.0749, 0.5004, 0.3953], ["O", "4e", 0, 0.8206, 0.25], ["O", "8f", 0.0442, 0.3402, 0.1261], ["O", "8f", 0.1082, 0.1436, 0.521], ["O", "8f", 0.1767, 0.33, 0.9332], ["O", "8f", 0.2263, 0.1734, 0.3209]], "relaxed_in": "r²SCAN+U (U = 1.4 eV on Ti and 1 eV on V)", "starting_structure": "a calculated one from the Open Quantum Materials Database"}, "ground_state": {"method": "r²SCAN+U", "program": "dft", "energy_above_hull_meV_per_atom": 14, "magnetic_order": "antiferromagnetic"}, "notes_on_the_results": {"notes": ["The conductivity would be 10% higher without four-phonon scattering, and unchanged in the relaxation-time approximation.", "Our own correction for the longest sound waves, which phono3py's mesh samples poorly, gives 12% of the conductivity.", "The grains' walls are taken to scatter every phonon. The conductivity in grains includes 1.3 W/(m K) of tunnelling, which was calculated again with the walls' scattering added to the modes' widths. The values by axis within one grain include tunnelling.", "Tunnelling isn't calculated again for the mean values without four-phonon scattering and with one isotope of each element, but is held at 1.3 W/(m K).", "By the fitted force constants, the lowest optical mode at Γ is 88 cm⁻¹, moving the atoms mostly along c, with 82% of its kinetic energy on Ti (50% on Ti1 and 32% on Ti2) and 13% on O; and the lowest mode of the waves that double the cell, at the zone-boundary point q = (1, 0, 0), is 64 cm⁻¹, moving the atoms mostly along c, with 42% of its kinetic energy on Ti (42% on Ti1), 35% on V and 23% on O (12% on O2). A mode can be low because its atoms are heavy, so these shares needn't show which atom is held most loosely.", "At 600 K its phonons are strongly damped. Heat then also shifts their frequencies, which is left out, and can change the value by a third or more.", "A separate calculation of its harmonic spectrum, by frozen waves, found no imaginary mode at its own wavevectors."]}, "run_times": {"this_property": ["Drawing of randomly displaced supercells: 4 s on 4 vCPUs (Intel Xeon).", "r²SCAN+U single point, 56 runs (spin-polarised): from 2.1 min (84 atoms, 2×2×2 k-mesh) to 26 min (140 atoms, 4 k-points) on 4 vCPUs, summing to 6.0 h.", "r²SCAN+U single point, 16 runs (spin-polarised): from 36 s (84 atoms, 2×2×2 k-mesh) to 6.2 min (140 atoms, 12 k-points) on 16 vCPUs, summing to 40 min.", "r²SCAN+U single point, 2 runs (140 atoms, spin-polarised): 9 s (2×2×2 k-mesh) and 10 s (12 k-points) on one H100 GPU.", "PBEsol+U single point, 2 runs (28 atoms, 36 k-points, spin-polarised): 33 to 36 s each on 4 vCPUs (AMD EPYC).", "PBEsol+U single point (28 atoms, 144 k-points, spin-polarised): 38 s on 16 vCPUs (AMD EPYC).", "PBEsol+U search for the lowest filling of the orbitals (28 atoms, 9 k-points, spin-polarised, light settings): 73 s on 4 vCPUs (AMD EPYC).", "PBEsol+U relaxation (28 atoms, 36 k-points, spin-polarised, 6 steps): 29 s on 16 vCPUs (AMD EPYC).", "PBEsol+U single point with band energies, 3 runs (28 atoms, 144 k-points, spin-polarised): from 40 s (bands at 30 k-points) to 69 s (bands at 86 k-points) on 16 vCPUs (AMD EPYC), summing to 2.6 min.", "PBEsol+U DFPT permittivity and Born charges with their ground state (28 atoms, 100 k-points, further k-points of its own for the field's response, spin-polarised): 3.5 min on 16 vCPUs (AMD EPYC).", "phono3py and FourPhonon, phonon Boltzmann transport with three-phonon scattering and randomly sampled four-phonon processes, after a fit of force constants to given forces (28 atoms, 210 three-phonon q-points): 11 min on 16 vCPUs (AMD EPYC).", "Together these used 40 vCPU-hours and 19 s of an H100."]}}